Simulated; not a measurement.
{"formula": "GaCr5S8", "space_group": "Cm", "property": "band gap and magnetic moments under pressure", "method": {"name": "r²SCAN, from cells of slightly less and more volume with the shape and atoms relaxed, at 0 K", "program": "dft", "known_error": "In our tests of r²SCAN on nine mostly stiff crystals without moments, the gap's dE/d ln V was on average 1.0 eV from the measured one and its dE/dP 7 meV per GPa, though a soft crystal's error per GPa can be many times that, and those tests say nothing of a magnet's slopes."}, "notes": ["The remaining notes are on the crystal's structure and ground state.", "r²SCAN can choose the wrong magnetic order, or give one to a crystal that really has none."], "caution": "Some of these results are doubtful; see the notes after them.", "values": {"gap_slope_with_pressure_meV_per_GPa": -20.7, "gap_slope_with_log_volume_eV": 1.05, "least_direct_gap_slope_with_log_volume_eV": 1.54, "log_moment_slope_with_log_volume": 0.29, "hydrostatic_bulk_modulus_GPa": 50.4}, "structure": {"cell": {"a": 17.942, "b": 3.461, "c": 8.553, "beta": 105.23}, "sites": [["Ga", "2a", 0, 0, 0], ["Cr", "2a", 0.1194, 0, 0.4373], ["Cr", "2a", 0.1629, 0, 0.793], ["Cr", "2a", 0.455, 0, 0.4566], ["Cr", "2a", 0.7523, 0, 0.12], ["Cr", "2a", 0.8043, 0, 0.4829], ["S", "2a", 0.0339, 0, 0.6059], ["S", "2a", 0.2219, 0, 0.3024], ["S", "2a", 0.2874, 0, 0.9673], ["S", "2a", 0.3752, 0, 0.6387], ["S", "2a", 0.5442, 0, 0.2832], ["S", "2a", 0.6254, 0, 0.947], ["S", "2a", 0.6985, 0, 0.6174], ["S", "2a", 0.8823, 0, 0.2986]], "relaxed_in": "r²SCAN", "starting_structure": "a guess, made by putting other elements into another crystal's structure, and relaxing or resizing it with learned potentials"}, "ground_state": {"method": "r²SCAN", "program": "dft", "energy_above_hull_meV_per_atom": 65, "band_gap_eV": 1.17, "magnetic_order": "ferrimagnetic"}, "notes_on_the_results": {"notes": ["With 2% less and more volume (steps of 0.02 in ln V), and the shape and atoms relaxed, in the same magnetic order, the pressure changes by +1.05 and −0.97 GPa, which is a bulk modulus of 50.4 GPa. Each 1% of volume changes a by 0.33%, b by 0.20% and c by 0.48%, and the angles too.", "The r²SCAN gap changes by −22 meV when squeezed and by +20 meV when stretched, so dE/d ln V is 1.05 eV and dE/dP is −20.7 meV per GPa.", "The least direct gap changes by −32 meV when squeezed and by +30 meV when stretched, so its dE/d ln V is 1.54 eV and its dE/dP is −30.6 meV per GPa.", "The integral of the spin density's size, which is 1.14 μB per atom, changes by −0.59% when squeezed and by +0.58% when stretched, so d ln m/d ln V is 0.29. The net moment doesn't change.", "A small strain leads to a lower energy, so the structure may be unstable, and these results are for it with its symmetry kept.", "The remaining notes are on the crystal's structure and ground state.", "The crystal's relaxation moved far from the starting structure.", "The crystal's relaxation began in space group C2/m with 14 atoms in the primitive cell, and didn't keep that symmetry.", "The crystal lies 65 meV per atom above another structure of this formula, one built by analogy with a form of CuGaCr₄S₈, in space group F-43m.", "Without a U, the gap in r²SCAN of a compound with moments on an open d shell can be several times too narrow."]}, "run_times": {"this_property": ["r²SCAN relaxation in a fixed cell, 7 runs (14 atoms, 192 k-points, spin-polarised): from 20 s (1 step) to 68 s (6 steps) on 16 vCPUs (AMD EPYC), summing to 6.1 min.", "r²SCAN single point with band energies, 3 runs (14 atoms, 192 k-points, spin-polarised): from 28 s (bands at 52 k-points) to 30 s (bands at 45 k-points) on 16 vCPUs (AMD EPYC), summing to 88 s.", "Together these used 2.0 vCPU-hours."]}}